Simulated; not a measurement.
{"series": "Guests in place of Si at the Σ3 (112) twin boundary of CoSi (B20)", "what_changes": "the guest", "about": "These values are gathered from the members' own records, and the series may have further members that aren't given here. A pair of members is compared in the methods that have both. The methods disagree on it if two put it in opposite orders, each by more than any stated margin, and it's otherwise too close to tell if one is within that margin. Signs are counted likewise. A percentage is null where the mean size is within the margin. Agreement between methods doesn't show that they're right.", "quantities": [{"quantity": "segregation energy, in eV: the guest's lowest form at the boundary less its lowest in the bulk, so negative where it's bound"}, {"quantity": "change in the ideal work of separation, in eV for each guest, when the boundary is parted into two free faces, with the guest in its lowest form on or just under either face"}]}